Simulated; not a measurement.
{"formula": "Cs2KPbF8", "space_group": "P2/m", "property": "refractive index and optical absorption", "method": {"name": "r²SCAN by independent particles, moved to HSE06's gap, without excitons, local fields, phonons or spin–orbit coupling", "program": "dft", "known_error": "We have no test on magnets, and in our tests on 54 other crystals with direct gaps over 1.2 eV, it missed the refractive index measured below the gap by 3% on average."}, "notes": ["In a magnet one shift for all transitions is crude, and those within an ion's own shell, which colour many such crystals, are missing. If p, d or f levels of Pb form a band edge, spin–orbit coupling mixes them, which can brighten a weak or forbidden transition, though not one that parity forbids, and can shrink the spread between polarisations.", "The onsets share the error of HSE06's gap. We have no test on such magnets, and in our tests on 44 magnetic insulators of 3d metals HSE06 missed the measured gap by 0.7 eV on average.", "The remaining notes are on the crystal's structure and ground state.", "Where the moments lie on non-metals, the gap in r²SCAN can be far narrower than a hybrid functional's.", "r²SCAN can choose the wrong magnetic order, or give one to a crystal that really has none."], "caution": "Some of these results are doubtful; see the notes after them.", "structure": {"cell": {"a": 5.024, "b": 8.223, "c": 6.265, "beta": 96.5}, "sites": [["Cs", "2i", 0, 0.2537, 0], ["K", "1g", 0.5, 0, 0.5], ["Pb", "1h", 0.5, 0.5, 0.5], ["F", "2m", 0.013, 0, 0.6576], ["F", "2n", 0.1261, 0.5, 0.3244], ["F", "4o", 0.4253, 0.3102, 0.709]], "relaxed_in": "r²SCAN", "starting_structure": "a calculated one from the Alexandria database"}, "values": {"refractive_index_at_long_wavelengths": 1.48, "electronic_permittivity": 2.2, "refractive_index_at_589_nm": 1.5, "refractive_index_at_589_nm_by_polarisation": {"along a": 1.45, "along b": 1.47, "perpendicular to the ab plane": 1.58}, "birefringence_at_long_wavelengths": 0.111, "birefringence_at_589_nm": 0.131, "abbe_number": 37, "onset_of_direct_absorption_at_1_per_μm_eV": 4.15, "onset_above_band_gap_eV": 0.05, "onset_of_direct_absorption_at_10_per_μm_eV": 4.99, "direct_absorption_at_589_nm_per_μm": 0, "efficiency_of_an_ideal_solar_cell_0.5_μm_thick_by_direct_absorption_percent": 0.0}, "ground_state": {"method": "r²SCAN", "program": "dft", "energy_above_hull_meV_per_atom": 66, "magnetic_order": "ferromagnetic", "kind_of_order_is_decided_in_this_method": false}, "notes_on_the_results": {"notes": ["Every transition is moved up by 1.86 eV, which makes the least direct gap 4.11 eV, as in HSE06. That is also its band gap.", "The transition across r²SCAN's least direct gap, at Γ, is weak: its Kane energy 2|p|²/m is 0.02 eV, as a mean over polarisations. The first transition at that point whose mean Kane energy is 1 eV or more lies 2.72 eV higher.", "Some polarisation reaches 1 per μm at 4.11 eV, but from 5.78 to 6.19 eV none does, and only at 6.52 eV do they all. The first polarisation lies along b and the last at 36° from c, 90° apart. In between, the strongest absorption falls back to 0.00 per μm, at 5.83 eV.", "Up to 11 eV, the mean ε₂, smoothed by 0.1 eV, has peaks of 1.7 at 5.5 eV, 1.1 at 7.1 eV and 2.8 at 8.7 eV.", "A weaker band lies below the main absorption, and the onset at 1 per μm may be either's.", "The remaining notes are on the crystal's structure and ground state.", "The magnetic order is undecided, since the lowest states are too close to rank with confidence.", "The gap depends on the order: in r²SCAN and on the same k-points, another state, with opposed spins and no net moment, has a gap that is 0.06 eV wider."]}, "run_times": {"this_property": ["HSE06 single point with band energies (12 atoms, 36 k-points, bands at 8 k-points, spin-polarised): 42 s on 16 vCPUs (Intel Xeon).", "r²SCAN single point with independent-particle optics (12 atoms, 160 k-points, 98 bands, k·p interpolation between the k-points, spin-polarised): 34 s on 16 vCPUs (Intel Xeon).", "r²SCAN single point with independent-particle optics (12 atoms, 160 k-points, 1 k-point for the optics, 21 empty bands, spin-polarised): 36 s on 16 vCPUs (Intel Xeon).", "Together these used 30 vCPU-minutes."]}}